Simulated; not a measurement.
{"material": "amorphous SiO₂/largely crystalline HfO₂ with an oxide layer of 50% Al and 50% Tm", "family": "dipole layers between amorphous silica and largely crystalline hafnia", "design": {"dopant": "Tm", "codopant": "Al", "share": 50}, "added_cations_1e14_per_cm2": {"Al": 3.63, "Tm": 3.63}, "method": "Learned potentials made this structure. NEP89 quenched the two films, and PET-MAD relaxed them, and then, with every mass set to 25 u, melted the middle of the stack at 5000 K, held it at 3200 K for 4.5 ps, cooled it to 1400 K in 9 ps and then to 100 K, and relaxed it. r²SCAN in our DFT code at 500 eV (PAW, Γ point, dipole correction) then relaxed it for up to 12 steps, towards 0.12 eV/Å. Atoms tagged 0 stayed where the potentials put them, and those tagged 2 moved as one body. The undoped stacks' and crystalline oxides' values were calculated beforehand in our DFT code, with the same PAW files. A threshold shift is the vacuum step of a blank, which is the same stack with a layer of HfO₂, less this stack's. The learned potential is poor for open 4f shells, so it melted Lu in place of Tm, and only the DFT relaxation tells the two apart. There Tm is trivalent, with its 4f electrons held in the core, so their levels are left out of the gap.", "check_against_measurements": "This method missed its check: for six elements, differences between mean shifts were 0.32 V off, where 0.25 was allowed and predicting no change gives 0.44. That supports a large change's direction, and not its size. The other quantities are unchecked. Measured with Al alone, in other stacks: +40 mV for each 10¹⁴/cm² (Suarez-Segovia et al., IEEE Electron Device Letters), and +0.12 V for 0.56 nm of its oxide (Zheng et al., IEEE Transactions on Electron Devices, 2022). No measured shift was compared for Tm.", "limits": "There is no silicon channel, gate metal or fixed charge, and the layer was put at the interface by hand. The potentials have no explicit long-range electrostatics. PET-MAD's energies favour large dipoles more than r²SCAN's do, so it probably exaggerates differences between layers. The slab's free faces can set its gap. The melt's height is fixed by an assumed volume for each oxide, which the added thickness mostly repeats.", "note": "This is one small glass. Its step scatters from glass to glass by 0.6 to 1.2 V, depending on the layer, so only the mean of many is a prediction. A state's shares are as our DFT code divides it among the atoms, and another division would give other shares.", "caution": "Some of these results are doubtful; see the notes after them.", "zero_of_the_shifts": "The blank only adds HfO₂ to HfO₂, which should shift nothing, yet its vacuum step lies 0.26 ± 0.05 V from that of the stack with no layer, for an unknown cause. So the zero of these shifts is unsure by about that much, and those from the blank were mostly more negative than the measured ones. This layer's mean shift is negative from the blank and positive from the stack with no layer, so the calculation doesn't show which way it moves a threshold.", "threshold_shift_of_all_cells_V": {"mean": -0.088, "standard_error": 0.086, "cells": 127, "mean_from_the_stack_with_no_layer": 0.173}, "r2SCAN": {"vacuum_step_hafnia_less_silica_eV": -2.948, "slab_gap_eV": 3.005, "highest_filled_state_shares": {"Si": 0.02, "O": 0.95, "Hf": 0.01, "Al": 0.0, "Tm": 0.01}, "lowest_empty_state_shares": {"Si": 0.0, "O": 0.4, "Hf": 0.6, "Al": 0.0, "Tm": 0.0}, "threshold_shift_V": 1.543, "largest_force_left_eV_per_angstrom": 0.836, "dopants": {"Al": {"effective_coordination_number": 4.29, "oxygen_bond_angstrom": 1.809, "share_of_its_oxygens_on_Si": 0.28, "share_of_its_oxygens_on_Hf": 0.67}, "Tm": {"effective_coordination_number": 3.97, "oxygen_bond_angstrom": 2.143, "share_of_its_oxygens_on_Si": 0.47, "share_of_its_oxygens_on_Hf": 0.47}}, "Si_O_Si_bridges": 42, "oxygens_on_one_Si": 12, "O_O_bonds": 0}, "structure_from_the_learned_potentials": {"cell_angstrom": [10.5, 10.5, 28.0], "elements": "Si O Si O O Si Si O Si O O O O Si O Si O O O O Si O Si O O Si Si Si O O O O Si O O Si O O O Si O O O Si O Si O O O O O O O Si Si O O O O O O O Si Si Si O Si O O Si O O O Hf O O O Hf Hf O Hf O O O O O O O O O O Hf O O O Hf O O O Hf O O O O O Hf O O O Hf O Hf O Hf Hf O Hf O O O O O Hf Hf O Hf Hf O O O Hf O Hf Hf O O Hf O O O Hf O Hf Hf O O Al O Al O O O Tm O Al Tm O O O Tm Tm Al O O", "tags": "00001100011011111111101000011110101011010100110101001100111000000000110012211121221212212221111111212211222122122122121112221111221221122122211111111111111111111111", "positions_angstrom": [[4.75, 7.036, 8.391], [2.42, 5.132, 5.645], [0.911, 1.338, 5.91], [9.968, 1.146, 5.141], [5.451, 0.541, 11.908], [7.304, 5.632, 9.068], [4.015, 5.354, 6.023], [6.361, 6.863, 8.601], [9.177, 10.267, 5.574], [10.257, 7.919, 9.675], [5.812, 8.909, 14.355], [8.077, 5.046, 7.744], [3.264, 4.341, 12.362], [4.237, 0.585, 10.863], [6.448, 4.354, 9.456], [0.28, 8.085, 11.23], [3.123, 4.214, 9.873], [8.452, 5.175, 13.009], [3.486, 9.661, 11.131], [2.124, 8.82, 9.073], [1.712, 4.649, 9.196], [4.184, 5.686, 7.632], [2.951, 8.359, 10.396], [8.884, 2.545, 7.856], [4.571, 6.675, 5.235], [6.017, 2.934, 5.998], [1.333, 4.062, 6.239], [6.408, 7.366, 14.28], [0.363, 9.653, 11.541], [8.207, 3.233, 11.071], [1.848, 7.575, 11.351], [9.097, 10.41, 7.214], [8.282, 3.916, 14.071], [2.568, 8.235, 5.254], [3.254, 1.858, 11.124], [8.727, 3.839, 6.883], [9.759, 7.222, 12.162], [7.162, 7.406, 12.769], [7.56, 3.459, 5.793], [8.297, 6.474, 12.035], [10.188, 4.301, 6.245], [4.633, 0.613, 9.252], [1.618, 2.688, 5.404], [0.97, 7.788, 8.607], [1.518, 6.24, 8.781], [9.913, 0.44, 11.24], [4.386, 8.223, 7.331], [9.418, 2.827, 13.749], [6.209, 0.022, 7.25], [9.691, 0.674, 9.615], [0.701, 8.116, 7.072], [10.209, 9.089, 5.054], [0.424, 4.209, 10.106], [3.757, 3.425, 11.167], [6.171, 10.5, 5.62], [0.667, 1.459, 7.51], [8.047, 6.142, 10.461], [5.397, 3.182, 11.265], [4.126, 7.363, 9.857], [5.818, 1.536, 5.158], [7.659, 10.104, 5.044], [1.819, 3.884, 7.76], [4.148, 8.184, 5.708], [5.887, 1.155, 8.36], [1.2, 8.951, 5.768], [4.926, 4.071, 5.605], [9.696, 1.158, 8.1], [5.078, 9.391, 5.119], [6.788, 3.395, 14.342], [6.761, 3.059, 10.376], [1.77, 10.483, 5.78], [5.759, 2.565, 7.569], [4.288, 4.182, 19.335], [4.433, 2.56, 22.532], [0.433, 9.564, 20.943], [1.676, 2.933, 17.309], [6.787, 2.59, 17.228], [7.859, 7.657, 17.428], [7.099, 7.81, 21.429], [1.229, 6.51, 17.156], [4.436, 6.059, 22.531], [3.29, 0.811, 22.954], [4.478, 8.807, 16.969], [5.732, 7.808, 22.901], [9.601, 9.95, 16.938], [0.435, 6.062, 20.943], [5.684, 9.562, 20.945], [9.419, 2.487, 17.122], [0.48, 4.31, 22.898], [8.209, 2.56, 21.14], [8.212, 6.06, 21.138], [2.772, 1.09, 17.177], [1.738, 9.508, 17.306], [9.495, 8.02, 18.826], [6.835, 4.204, 19.264], [5.314, 5.913, 18.899], [3.687, 5.764, 17.498], [1.572, 0.926, 19.115], [8.54, 4.31, 22.951], [0.15, 6.202, 18.814], [5.681, 2.561, 20.945], [3.292, 7.811, 22.953], [4.128, 2.801, 17.335], [4.292, 0.639, 18.686], [0.43, 2.559, 20.94], [9.685, 2.559, 22.528], [3.289, 4.311, 22.956], [4.261, 0.654, 15.855], [5.731, 4.309, 22.901], [9.688, 9.559, 22.532], [6.841, 0.814, 19.225], [9.684, 6.059, 22.528], [0.483, 0.811, 22.9], [8.134, 4.345, 17.503], [1.848, 4.31, 21.427], [2.962, 9.561, 21.141], [5.398, 9.434, 18.827], [5.684, 6.06, 20.944], [9.236, 6.153, 17.275], [1.549, 7.846, 19.312], [1.596, 4.436, 19.258], [8.542, 0.812, 22.956], [4.435, 9.56, 22.53], [7.098, 0.81, 21.43], [6.69, 0.705, 15.182], [0.235, 9.647, 18.824], [8.156, 0.844, 17.559], [8.547, 0.128, 11.998], [2.959, 2.561, 21.142], [2.962, 6.059, 21.141], [5.459, 2.495, 18.887], [5.732, 0.812, 22.902], [1.848, 0.81, 21.426], [2.869, 7.679, 17.676], [0.497, 8.334, 14.994], [8.21, 9.561, 21.147], [1.85, 7.81, 21.427], [6.776, 7.789, 19.213], [8.541, 7.807, 22.955], [0.482, 7.812, 22.899], [7.097, 4.31, 21.427], [9.507, 0.842, 19.077], [5.455, 2.404, 15.5], [0.242, 2.62, 18.813], [3.907, 3.266, 14.819], [6.896, 1.642, 9.553], [9.932, 3.208, 11.099], [1.272, 4.86, 14.815], [5.522, 9.859, 15.825], [7.64, 7.436, 15.404], [0.185, 1.786, 11.657], [6.84, 9.607, 17.254], [10.41, 6.39, 15.334], [1.246, 0.922, 15.669], [2.98, 4.158, 18.053], [3.423, 5.106, 14.176], [9.565, 4.34, 18.938], [8.86, 4.529, 15.512], [6.703, 5.92, 17.414], [0.387, 2.942, 15.254], [6.893, 10.429, 13.123], [0.577, 9.786, 15.862], [5.22, 6.318, 14.42], [4.219, 7.726, 19.205]]}, "structure_after_r2SCAN": {"cell_angstrom": [10.5, 10.5, 28.0], "elements": "Si O Si O O Si Si O Si O O O O Si O Si O O O O Si O Si O O Si Si Si O O O O Si O O Si O O O Si O O O Si O Si O O O O O O O Si Si O O O O O O O Si Si Si O Si O O Si O O O Hf O O O Hf Hf O Hf O O O O O O O O O O Hf O O O Hf O O O Hf O O O O O Hf O O O Hf O Hf O Hf Hf O Hf O O O O O Hf Hf O Hf Hf O O O Hf O Hf Hf O O Hf O O O Hf O Hf Hf O O Al O Al O O O Tm O Al Tm O O O Tm Tm Al O O", "tags": "00001100011011111111101000011110101011010100110101001100111000000000110012211121221212212221111111212211222122122122121112221111221221122122211111111111111111111111", "positions_angstrom": [[4.75, 7.036, 8.391], [2.42, 5.132, 5.645], [0.911, 1.338, 5.91], [9.968, 1.146, 5.141], [5.471, 0.593, 11.821], [7.328, 5.659, 9.033], [4.015, 5.354, 6.023], [6.361, 6.863, 8.601], [9.177, 10.267, 5.574], [10.296, 7.977, 9.71], [5.777, 8.886, 14.187], [8.077, 5.046, 7.744], [3.039, 4.182, 12.313], [4.236, 0.569, 10.804], [6.49, 4.419, 9.542], [0.38, 8.145, 11.233], [3.131, 4.238, 9.826], [8.133, 5.524, 12.868], [3.534, 9.636, 11.135], [2.147, 8.803, 9.078], [1.684, 4.65, 9.193], [4.184, 5.686, 7.632], [2.99, 8.348, 10.382], [8.884, 2.545, 7.856], [4.571, 6.675, 5.235], [6.017, 2.934, 5.998], [1.333, 4.062, 6.239], [6.553, 7.462, 14.019], [0.505, 9.704, 11.533], [8.201, 3.248, 11.126], [1.912, 7.568, 11.374], [9.097, 10.41, 7.214], [8.397, 4.171, 13.709], [2.568, 8.235, 5.254], [3.229, 1.818, 11.036], [8.727, 3.839, 6.883], [9.834, 7.296, 12.177], [7.234, 7.788, 12.485], [7.56, 3.459, 5.793], [8.33, 6.725, 11.832], [10.188, 4.301, 6.245], [4.629, 0.575, 9.209], [1.618, 2.688, 5.404], [0.97, 7.788, 8.607], [1.494, 6.244, 8.785], [10.074, 0.499, 11.199], [4.386, 8.223, 7.331], [9.828, 3.542, 13.146], [6.209, 0.022, 7.25], [9.72, 0.638, 9.606], [0.701, 8.116, 7.072], [10.209, 9.089, 5.054], [0.421, 4.248, 10.151], [3.703, 3.386, 11.093], [6.171, 10.5, 5.62], [0.667, 1.459, 7.51], [8.174, 6.298, 10.303], [5.346, 3.224, 11.258], [4.154, 7.341, 9.872], [5.818, 1.536, 5.158], [7.659, 10.104, 5.044], [1.819, 3.884, 7.76], [4.148, 8.184, 5.708], [5.887, 1.155, 8.36], [1.2, 8.951, 5.768], [4.926, 4.071, 5.605], [9.696, 1.158, 8.1], [5.078, 9.391, 5.119], [7.076, 3.31, 13.974], [6.758, 3.083, 10.413], [1.77, 10.483, 5.78], [5.759, 2.565, 7.569], [4.443, 4.38, 19.016], [4.591, 2.741, 22.192], [0.59, 9.744, 20.603], [1.775, 3.132, 16.929], [6.88, 2.732, 16.852], [8.009, 7.836, 17.114], [7.257, 7.99, 21.089], [1.351, 6.724, 16.832], [4.593, 6.239, 22.191], [3.448, 0.991, 22.614], [4.582, 8.975, 16.7], [5.89, 7.989, 22.561], [9.748, 10.132, 16.582], [0.593, 6.243, 20.603], [5.841, 9.743, 20.605], [9.519, 2.65, 16.804], [0.638, 4.49, 22.558], [8.367, 2.74, 20.8], [8.369, 6.241, 20.798], [2.919, 1.274, 16.863], [1.869, 9.681, 16.976], [9.641, 8.204, 18.474], [6.992, 4.365, 18.91], [5.458, 6.091, 18.56], [3.826, 5.941, 17.158], [1.731, 1.115, 18.767], [8.697, 4.491, 22.611], [0.291, 6.374, 18.466], [5.838, 2.742, 20.605], [3.449, 7.992, 22.613], [4.199, 2.937, 17.103], [4.456, 0.794, 18.393], [0.588, 2.74, 20.6], [9.842, 2.74, 22.188], [3.446, 4.491, 22.616], [4.412, 0.8, 15.576], [5.888, 4.49, 22.561], [9.845, 9.74, 22.192], [7.011, 1.01, 18.898], [9.842, 6.24, 22.188], [0.641, 0.992, 22.56], [8.278, 4.51, 17.161], [2.006, 4.491, 21.087], [3.119, 9.742, 20.801], [5.531, 9.586, 18.515], [5.841, 6.24, 20.604], [9.372, 6.313, 16.942], [1.69, 8.028, 18.993], [1.754, 4.602, 18.917], [8.699, 0.993, 22.616], [4.593, 9.741, 22.19], [7.256, 0.991, 21.09], [6.816, 0.702, 14.849], [0.383, 9.825, 18.478], [8.298, 1.007, 17.223], [8.753, 0.258, 12.059], [3.116, 2.742, 20.802], [3.12, 6.24, 20.801], [5.593, 2.662, 18.552], [5.889, 0.992, 22.562], [2.005, 0.99, 21.086], [2.997, 7.848, 17.376], [0.666, 8.515, 14.669], [8.368, 9.741, 20.807], [2.007, 7.991, 21.087], [6.932, 7.955, 18.898], [8.698, 7.988, 22.615], [0.64, 7.992, 22.559], [7.255, 4.491, 21.087], [9.665, 1.0, 18.744], [5.669, 2.474, 15.103], [0.37, 2.795, 18.448], [4.073, 3.424, 14.658], [6.873, 1.67, 9.57], [9.966, 3.275, 11.234], [1.479, 5.112, 14.594], [5.618, 9.971, 15.542], [7.833, 7.603, 15.074], [0.353, 1.832, 11.586], [6.961, 9.749, 16.953], [10.511, 6.597, 14.964], [1.428, 1.096, 15.324], [3.125, 4.331, 17.717], [3.607, 5.247, 13.92], [9.719, 4.513, 18.596], [8.958, 4.669, 15.186], [6.845, 6.108, 17.079], [0.766, 3.156, 14.781], [6.98, 10.276, 12.835], [0.739, 9.975, 15.515], [5.513, 6.284, 14.066], [4.358, 7.881, 18.911]]}, "notes_on_the_results": {"known_limit": "Where our DFT code holds a lanthanide's 4f shell in the core, it uses pslibrary's PAW files with an added f projector. That projector was set by agreement with VASP, so a repeat in VASP isn't wholly independent. "}, "run_times": ["melt and quench of 2 cells with the learned potential PET-MAD, 64 runs (164 atoms): 3,037 to 5,929 s each on 4 vCPUs (AMD EPYC, Intel Xeon).", "r²SCAN relaxation in our DFT code, 127 runs (164 atoms): 94 to 840 s each on 16 vCPUs (AMD EPYC, Intel Xeon).", "HSE06 single point in our DFT code, 4 runs (164 atoms): 530 to 1,198 s each on 16 vCPUs (AMD EPYC, Intel Xeon)."]}